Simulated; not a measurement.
{"formula": "RbTlTcCl6", "space_group": "P-31c", "property": "orbital make-up of the electronic states", "method": {"name": "r²SCAN+rVV10, with Löwdin's projections of the states", "program": "our DFT code", "known_error": "In our tests on 61 crystals, our DFT code and VASP agreed within 0.05 eV on a centre and 1 point on a share nine times in ten, but another choice of orbitals often changes a share by 10 to 60% of itself, and typically moves a centre by 0.1 eV, or by 0.3 for an early metal's d and 0.7 for a metal's p."}, "notes": ["Our DFT code projects the states on free atoms' orbitals, made orthogonal by Löwdin's method, and our own script averages over energy, so counts and shares are approximate.", "A shell's centre is the mean energy of the middle 80% of its filled states, over all its element's atoms, and its marks are the means around their 10% and 90% points. Its count includes its share of the bonds, so a formally empty shell has one too.", "Energies are from the valence-band top, and states are counted down to −12 eV, or −17 for Rb 4p, Tl 6s, Tl 6p and Cl 3p. A shell may have gaps between its marks, so its centre is a mean and needn't be a level. Weight in a distant band can pull a mark far out, and the centre too.", "The shares of the highest filled and the lowest empty state are means over any states that are degenerate with them. Those within 0.3 eV can differ, since a flatter band nearby can outweigh that state.", "The rest of the states lies in shells that aren't named, such as most elements' outer s, or in no orbital, as between the atoms. Most metals' empty p shells aren't projected on, so their neighbours' counts and shares take in part of that weight.", "These states are calculated without spin–orbit coupling, which would split Rb 4p and Tl 6p.", "The remaining notes are on the crystal's structure and ground state.", "Without a U, the gap in r²SCAN+rVV10 of a compound with moments on an open d shell can be several times too narrow.", "r²SCAN+rVV10 can choose the wrong magnetic order, or give one to a crystal that really has none."], "values": {"filled_shells": {"Rb 4p": {"electrons_per_atom": 6.0, "centre_eV": -9.18, "lower_mark_eV": -9.2, "upper_mark_eV": -9.2}, "Tl 6s": {"electrons_per_atom": 2.0, "centre_eV": -3.32, "lower_mark_eV": -5.0, "upper_mark_eV": -0.6}, "Tl 6p": {"electrons_per_atom": 0.7, "centre_eV": null, "lower_mark_eV": null, "upper_mark_eV": -1.1}, "Tc 4d": {"electrons_per_atom": 5.1, "centre_eV": -2.86, "lower_mark_eV": -4.4, "upper_mark_eV": -0.2}, "Cl 3p": {"electrons_per_atom": 5.4, "centre_eV": -2.14, "lower_mark_eV": -4.1, "upper_mark_eV": -0.7}}, "shares_within_0.3_eV_of_the_valence_band_top_percent": {"Cl 3p": 55, "Tc 4d": 39, "Tl 6s": 4, "Tl 6p": 1, "the rest": 1}, "shares_within_0.3_eV_of_the_conduction_band_bottom_percent": {"Tc 4d": 76, "Cl 3p": 19, "Tl 6p": 2, "the rest": 3}, "shares_of_the_highest_filled_state_percent": {"Cl 3p": 57, "Tc 4d": 33, "Tl 6s": 9, "Tl 6p": 1, "the rest": 1}, "shares_of_the_lowest_empty_state_percent": {"Tc 4d": 76, "Cl 3p": 15, "Tl 6p": 4, "the rest": 5}}, "structure": {"cell": {"a": 7.716, "c": 10.48}, "sites": [["Rb", "2c", "1/3", "2/3", 0.25], ["Tl", "2b", 0, 0, 0], ["Tc", "2d", "2/3", "1/3", 0.25], ["Cl", "12i", 0.0869, 0.4125, 0.6201]], "relaxed_in": "r²SCAN+rVV10", "starting_structure": "a calculated one from the Alexandria database"}, "ground_state": {"method": "r²SCAN+rVV10", "program": "our DFT code", "energy_above_hull_meV_per_atom": 105, "magnetic_order": "antiferromagnetic"}, "notes_on_the_results": {"notes": ["Part of Tl 6p lies far down, among the s bands, which pull its lower mark down to −14.5 eV, and can pull its centre too, which comes out at −5.31 eV, so neither is given as a value.", "The highest energy at which Rb 4p holds most of the states is −9.15 eV, and the next band begins 4.00 eV above that."]}, "run_times": {"this_property": ["Our DFT code, r²SCAN+rVV10 single point with density of states (18 atoms, 48 k-points, 486-point k-mesh for the density of states, spin-polarised): 3.2 min on 16 vCPUs (Intel Xeon)."]}}